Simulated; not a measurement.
{"formula": "Ce3TaO6Cl3", "space_group": "P6_3/m", "property": "a calculation that gave no result", "of": {"calculation": "relaxation and ground state"}, "method": {"name": "r²SCAN+U (U = 1 eV on Ce)", "program": "dft"}, "structure": {"cell": {"a": 9.322, "c": 5.41}, "sites": [["Ce", "6h", 0.4109, 0.0904, 0.25], ["Ta", "2c", "1/3", "2/3", 0.25], ["O", "12i", 0.1553, 0.5206, 0.0114], ["Cl", "6h", 0.0521, 0.8111, 0.25]], "relaxed_in": null, "starting_structure": "a calculated one from the Materials Project"}, "notes_on_the_results": {"notes": ["The electrons did not reach self-consistency."]}, "run_times": {"relaxation_and_ground_state": ["The learned potential PET-MAD, first guess at the structure, which DFT may not use (26 atoms): 9 s on 4 vCPUs (Intel Xeon).", "r²SCAN+U single point (26 atoms, 45 k-points, spin-polarised): 2.7 min on 4 vCPUs (AMD EPYC).", "r²SCAN+U single point (26 atoms, 45 k-points, spin-polarised): 8.9 min on 16 vCPUs (AMD EPYC).", "r²SCAN+U search for the lowest filling of the orbitals (26 atoms, 12 k-points, spin-polarised, light settings): 18 min on 4 vCPUs (AMD EPYC).", "r²SCAN+U single point, with its SCF unconverged (26 atoms, 45 k-points, spin-polarised): 10 min on 4 vCPUs (AMD EPYC).", "r²SCAN+U relaxation, with its SCF unconverged, 3 runs (26 atoms, spin-polarised): from 6.0 min (112 k-points) to 25 min (96 k-points, 4 steps) on 16 vCPUs (AMD EPYC), summing to 52 min.", "r²SCAN+U relaxation, with its SCF unconverged (26 atoms, 96 k-points, spin-polarised, 13 steps): 1.8 h on 32 vCPUs (AMD EPYC).", "r²SCAN+U relaxation (26 atoms, 112 k-points, spin-polarised, 8 steps): 50 min on 32 vCPUs (AMD EPYC).", "Together these used 104 vCPU-hours."]}}